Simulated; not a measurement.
{"formula": "Ca2RuInN", "space_group": "P4/mmm", "property": "Mössbauer parameters", "of": {"nucleus": "99Ru"}, "method": {"name": "r²SCAN", "program": "dft", "known_error": "In our tests its isomer shifts missed 11 measured ones by 0.06 mm/s on average, of a range of 1.9."}, "notes": ["The parameters are for atoms at rest. Velocities are for the γ ray of 89.4 keV. The coupling is eQVzz, for the excited level's tabulated quadrupole moment Q of +231 mb (Stone, IAEA, INDC(NDS)-0833, 2021).", "The isomer shift is against Ru metal, from the density at the nucleus by a straight line that is fitted to the measured shifts of 11 sites. Four of those are complex ions, which we calculated in salts of our own choice. We haven't compared this nucleus's calculated couplings with measured ones.", "Spin–orbit coupling is left out, which can move the gradients at and beside In. In our tests it moved some heavy elements' by next to nothing, and Bi's in Bi₂Se₃ by over half."], "values": {"sites": {"Ru": {"isomer_shift_mm_per_s": -0.14, "quadrupole_coupling_mm_per_s": -1.13, "Vzz_1e21_V_per_m2": -14.6, "asymmetry": 0, "Vzz_axis": "along c (towards a neighbouring N)"}}}, "structure": {"cell": {"a": 5.051, "c": 3.829}, "sites": [["Ca", "2e", 0, 0.5, 0.5], ["Ru", "1a", 0, 0, 0], ["In", "1c", 0.5, 0.5, 0], ["N", "1b", 0, 0, 0.5]], "relaxed_in": "r²SCAN", "starting_structure": "a calculated one from the Alexandria database"}, "ground_state": {"method": "r²SCAN", "program": "dft", "energy_above_hull_meV_per_atom": 83, "magnetic_order": "none"}, "notes_on_the_results": {"notes": ["By Löwdin's projections, Ru's d orbitals hold 7.12 electrons, and dxy + dx²−y² − (dxz + dyz)/2 − dz² is +0.90, with z along the axis of Vzz. These counts move charge from anions to cations, so they compare only between sites with like neighbours, and to about 0.03 electron. A positive imbalance makes Vzz more positive, but uneven p orbitals, which aren't counted, often outweigh it."]}, "run_times": {"this_property": ["r²SCAN single point with electric field gradients, 2 runs (5 atoms): 14 s (1,944 k-points) and 26 s (3,840 k-points) on 4 vCPUs (AMD EPYC).", "r²SCAN single point (5 atoms, 882 k-points): 13 s on 4 vCPUs (AMD EPYC).", "Together these used 3.5 vCPU-minutes."]}}